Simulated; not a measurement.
{"formula": "RhGa5", "space_group": "Cmcm", "property": "plasma frequency and Fermi velocity", "method": {"name": "r²SCAN", "program": "The DFT code and BoltzTraP2 26.3.1", "known_error": "In our tests on 28 metals, its plasma frequencies missed the measured ones by 13% in the median and were mostly too high, most of all in the magnets Fe and FeSn, at 1.7 and 2.6 times the measured."}, "notes": ["BoltzTraP2 interpolated the bands from 1215 irreducible k-points. The sums over the Fermi surface are at 300 K, without spin–orbit coupling. The plasma frequency is Drude's, unscreened. All electrons are taken to have one mean free path λ, which isn't calculated. Correlations that make electrons heavier are left out."], "caution": "The crystal's structure or ground state is in some doubt; see the notes after the results.", "structure": {"cell": {"a": 3.836, "b": 8.743, "c": 12.274}, "sites": [["Rh", "4c", 0, 0.1429, 0.25], ["Ga", "4c", 0, 0.8542, 0.25], ["Ga", "8f", 0, 0.2793, 0.0687], ["Ga", "8f", 0, 0.4381, 0.6227]], "relaxed_in": "r²SCAN", "starting_structure": "a calculated one from the Alexandria database"}, "values": {"plasma_frequency_eV": 5.06, "rms_fermi_velocity_1e5_m_per_s": 6.89, "resistivity_times_mean_free_path_1e-16_ohm_m2": 14.0, "lowest_plasma_frequency_eV": 3.69, "highest_plasma_frequency_eV": 5.91, "resistivity_times_mean_free_path_along_best_axis_1e-16_ohm_m2": 10.7, "resistivity_times_mean_free_path_along_worst_axis_1e-16_ohm_m2": 22.8}, "ground_state": {"method": "r²SCAN", "program": "dft", "energy_above_hull_meV_per_atom": 40, "magnetic_order": "none"}, "notes_on_the_results": {"notes": ["The plasma frequency is 5.91 eV along a, 5.31 along c and 3.69 along b, with a root mean square of 5.06. On their own k-mesh, these sums have 0.35 states per eV and atom at the Fermi level.", "The resistivity times λ is 10.7 × 10⁻¹⁶ Ω m² along a, 13.0 along c and 22.8 along b, with a harmonic mean of 14.0.", "The remaining notes are on the crystal's structure and ground state.", "Another structure of this formula, one from Alexandria in space group I4/mcm, lies 39 meV per atom below the crystal."]}, "run_times": {"this_property": ["r²SCAN single point with band energies, 7 runs (12 atoms, 240 k-points): from 7 s (bands at 89 k-points) to 52 s (bands at 320 k-points) on 16 vCPUs, summing to 3.6 min.", "BoltzTraP2, band interpolation and Boltzmann transport, 4 runs (12 atoms, 7 bands): from 6 s (207 irreducible k-points) to 11 s (1,215 irreducible k-points) on 4 vCPUs (AMD EPYC), summing to 30 s.", "Together these used 60 vCPU-minutes."]}}